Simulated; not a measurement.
{"material": "amorphous SiO₂/largely crystalline HfO₂ with an oxide layer of 50% La and 50% Nb, at 10.9×10¹⁴ cations/cm²", "family": "thinner and thicker dipole layers between amorphous silica and largely crystalline hafnia", "design": {"dopant": "La", "codopant": "Nb", "share": 50, "cations": 12}, "added_cations_1e14_per_cm2": {"La": 5.44, "Nb": 5.44}, "method": "Learned potentials made this structure. NEP89 quenched the two films, and PET-MAD relaxed them, and then, with every mass set to 25 u, melted the middle of the stack at 5000 K, held it at 3200 K for 4.5 ps, cooled it to 1400 K in 9 ps and then to 100 K, and relaxed it. r²SCAN at 500 eV (PAW, Γ point, dipole correction) then relaxed it for up to 12 steps, towards 0.12 eV/Å. Atoms tagged 0 stayed where the potentials put them, and those tagged 2 moved as one body. The undoped stacks' and crystalline oxides' values were calculated beforehand in the DFT code, with the same PAW files. A threshold shift is the vacuum step of a blank, which is the same stack with a layer of HfO₂, less this stack's. The blank's layer has as many cations as this one. What HSE06 adds to the blank is taken from a blank with eight. No cell was tested for whether bonds still join the silica to the hafnia.", "check_against_measurements": "At this dose the method failed its check. With La, Al and Y, mean shifts from the blank were 0.37 V off, where predicting no shift gives 0.29, though the three came out in the measured order. From the stack with no layer, which wasn't the check's zero, they were 0.20 V off. The measured values were interpolated or scaled from other doses, and the other elements and quantities are unchecked at this one. Measured with La alone, in other stacks: −55 mV for each 10¹⁴/cm² (Suarez-Segovia et al., IEEE Electron Device Letters), and −0.35 V from a cap of unknown dose (Sato et al., VLSI Symposium 2008). No measured shift was compared for Nb.", "limits": "There is no silicon channel, gate metal or fixed charge, and the layer was put at the interface by hand. The potentials have no explicit long-range electrostatics. PET-MAD's energies favour large dipoles more than r²SCAN's do, so it probably exaggerates differences between layers. The slab's free faces can set its gap. The melt's height is fixed by an assumed volume for each oxide, which the added thickness mostly repeats.", "note": "This is one small glass. Its step scatters from glass to glass by 0.6 to 1.2 V, depending on the layer, so only the mean of many is a prediction. A state's shares are as the DFT code divides it among the atoms, and another division would give other shares.", "zero_of_the_shifts": "The blank only adds HfO₂ to HfO₂, which should shift nothing, yet its vacuum step lies 0.41 ± 0.05 V from that of the stack with no layer, for an unknown cause. So the zero of these shifts is unsure by about that much, and those from the blank were mostly more negative than the measured ones.", "threshold_shift_of_all_cells_V": {"mean": -0.447, "standard_error": 0.075, "cells": 128, "mean_from_the_stack_with_no_layer": -0.037}, "r2SCAN": {"vacuum_step_hafnia_less_silica_eV": -2.102, "slab_gap_eV": 3.592, "highest_filled_state_shares": {"Si": 0.0, "O": 0.96, "Hf": 0.01, "La": 0.02, "Nb": 0.01}, "lowest_empty_state_shares": {"Si": 0.0, "O": 0.31, "Hf": 0.01, "La": 0.04, "Nb": 0.64}, "threshold_shift_V": -0.46, "largest_force_left_eV_per_angstrom": 0.106, "dopants": {"La": {"effective_coordination_number": 5.79, "oxygen_bond_angstrom": 2.44, "share_of_its_oxygens_on_Si": 0.29, "share_of_its_oxygens_on_Hf": 0.32}, "Nb": {"effective_coordination_number": 4.62, "oxygen_bond_angstrom": 1.931, "share_of_its_oxygens_on_Si": 0.08, "share_of_its_oxygens_on_Hf": 0.38}}, "Si_O_Si_bridges": 44, "oxygens_on_one_Si": 8, "O_O_bonds": 0}, "structure_from_the_learned_potentials": {"cell_angstrom": [10.5, 10.5, 31.0], "elements": "Si O O O O O Si Si Si O O Si O O O O Si O Si O O Si Si O O O Si O O Si O O Si Si O Si O Si O O Si Si Si O O O O O Si O O O O O O O O O Si O O O Si O Si O Si O O O Si O Hf Hf Hf O O O O O O O O O O O O Hf Hf Hf O O Hf Hf Hf O Hf Hf O Hf Hf O O O O O Hf O O O Hf Hf O Hf O O O Hf O Hf O O O O O O O O Hf O O O O O O Hf Hf Hf O Hf O O O O O O O La La O O Nb O Nb O O O O La O O O O La O Nb Nb O O La Nb O O Nb O O O O La O", "tags": "111000101110100101011000000101000111100011001001010100101011011010010101222211222112211111121122212121211122111121112212211112222212212122211122111111111111111111111111111111111111", "positions_angstrom": [[9.395, 5.685, 11.149], [9.057, 4.984, 9.747], [5.485, 9.187, 10.188], [1.648, 9.165, 5.582], [3.771, 7.743, 5.204], [7.476, 1.032, 5.845], [2.736, 1.86, 11.958], [8.667, 5.42, 8.258], [8.058, 8.864, 14.249], [1.911, 0.429, 11.808], [5.548, 3.85, 10.93], [5.131, 8.196, 5.991], [6.635, 4.787, 15.562], [7.151, 5.95, 8.138], [3.136, 3.356, 7.148], [6.814, 2.663, 13.78], [9.757, 3.975, 6.236], [7.792, 2.485, 16.647], [4.71, 3.02, 7.12], [3.86, 1.831, 10.793], [1.91, 4.345, 9.328], [0.182, 9.459, 6.198], [2.316, 7.725, 5.9], [6.136, 0.165, 7.867], [9.752, 8.157, 5.861], [8.655, 4.036, 7.425], [6.038, 0.501, 6.308], [3.832, 8.448, 12.269], [9.465, 2.635, 5.431], [1.818, 4.506, 10.948], [4.958, 1.707, 6.182], [1.26, 6.576, 5.481], [10.224, 6.617, 6.046], [4.604, 8.033, 10.953], [4.506, 8.065, 17.125], [5.245, 2.421, 10.208], [5.42, 4.962, 13.227], [5.891, 5.716, 7.15], [1.317, 1.88, 8.449], [0.708, 3.971, 6.953], [6.486, 10.281, 9.501], [4.894, 5.147, 11.7], [0.189, 0.71, 8.608], [9.818, 6.382, 7.617], [7.913, 8.923, 12.627], [0.458, 9.828, 7.774], [9.933, 0.17, 5.482], [6.35, 1.217, 10.28], [9.016, 1.282, 6.199], [1.63, 3.024, 11.576], [6.062, 6.858, 5.976], [10.335, 0.793, 10.172], [9.345, 1.273, 7.819], [4.539, 5.926, 8.041], [3.457, 7.639, 9.84], [2.402, 7.455, 7.511], [9.045, 7.258, 10.898], [9.585, 5.311, 5.308], [0.303, 0.362, 11.645], [3.224, 5.128, 11.556], [4.741, 8.423, 7.562], [5.414, 6.595, 11.143], [8.72, 8.797, 11.224], [5.104, 2.772, 8.664], [10.366, 0.448, 14.455], [5.697, 9.625, 5.485], [1.774, 3.389, 8.018], [0.546, 5.486, 11.341], [5.662, 4.224, 6.55], [8.399, 5.091, 12.264], [3.788, 7.325, 8.318], [7.965, 9.612, 10.0], [4.327, 4.366, 25.356], [7.827, 9.619, 25.374], [6.077, 1.702, 24.259], [7.827, 0.587, 23.982], [2.572, 7.508, 22.051], [10.087, 0.623, 18.302], [6.078, 8.324, 25.743], [4.328, 3.113, 23.771], [7.83, 8.368, 23.789], [6.114, 4.419, 21.733], [9.259, 9.394, 20.904], [6.075, 5.513, 25.789], [6.074, 0.268, 25.795], [4.432, 7.165, 20.186], [8.093, 8.966, 17.421], [0.461, 2.456, 17.522], [4.519, 8.415, 21.708], [2.584, 6.056, 20.391], [3.928, 10.127, 20.926], [4.327, 0.586, 23.974], [6.035, 5.763, 20.149], [0.809, 3.491, 21.627], [4.326, 9.62, 25.371], [0.826, 0.587, 23.975], [0.827, 4.368, 25.361], [7.805, 3.164, 21.512], [4.329, 8.366, 23.787], [5.838, 0.677, 20.402], [7.825, 4.366, 25.36], [9.437, 4.357, 21.462], [2.577, 0.27, 25.792], [1.118, 4.712, 20.033], [1.088, 10.251, 20.968], [8.577, 5.582, 17.124], [2.578, 6.956, 24.268], [9.573, 3.074, 25.734], [6.345, 9.521, 21.411], [7.753, 1.455, 20.169], [4.294, 3.402, 21.703], [0.647, 8.42, 21.612], [9.58, 8.326, 25.745], [7.851, 8.139, 21.638], [0.974, 7.36, 19.991], [2.452, 3.03, 17.938], [7.827, 5.842, 23.976], [9.576, 1.705, 24.263], [6.019, 1.894, 22.117], [9.578, 6.957, 24.269], [2.579, 5.515, 25.789], [0.817, 2.152, 20.022], [4.542, 0.482, 16.048], [9.604, 7.18, 22.17], [2.632, 4.648, 21.983], [2.578, 3.074, 25.727], [0.822, 3.114, 23.777], [9.578, 0.269, 25.796], [2.577, 1.703, 24.258], [7.826, 3.114, 23.774], [2.554, 2.064, 22.092], [9.577, 5.514, 25.789], [0.828, 5.839, 23.975], [9.588, 1.892, 22.061], [0.827, 8.365, 23.787], [9.74, 0.746, 20.273], [0.827, 9.621, 25.37], [6.078, 6.957, 24.267], [6.076, 3.072, 25.728], [2.549, 0.989, 20.286], [6.09, 7.086, 22.162], [0.813, 9.636, 14.46], [4.328, 5.839, 23.97], [2.577, 8.327, 25.741], [5.392, 3.114, 17.453], [0.707, 6.849, 16.779], [6.636, 9.055, 14.973], [10.308, 9.108, 16.869], [6.75, 7.188, 16.531], [2.87, 5.976, 18.331], [9.492, 3.495, 18.277], [10.288, 5.486, 15.525], [2.217, 8.911, 16.983], [2.752, 7.082, 16.68], [2.672, 0.446, 18.38], [4.343, 2.065, 20.136], [10.264, 9.31, 11.632], [5.487, 10.36, 18.528], [9.679, 5.667, 19.384], [2.996, 7.116, 14.902], [0.642, 6.064, 14.065], [5.922, 5.546, 18.119], [8.793, 7.578, 14.921], [1.807, 7.933, 13.108], [3.704, 4.929, 16.249], [3.924, 9.952, 17.395], [7.432, 4.022, 17.532], [9.043, 4.296, 14.677], [7.401, 4.147, 19.58], [4.644, 3.11, 14.906], [7.391, 4.35, 13.805], [0.724, 4.089, 16.222], [3.34, 2.136, 13.399], [3.897, 4.188, 17.952], [0.192, 1.339, 15.761], [4.189, 4.614, 19.964], [7.67, 6.963, 20.038], [8.864, 10.261, 14.808], [7.042, 0.335, 16.608], [10.199, 1.111, 12.963]]}, "structure_after_r2SCAN": {"cell_angstrom": [10.5, 10.5, 31.0], "elements": "Si O O O O O Si Si Si O O Si O O O O Si O Si O O Si Si O O O Si O O Si O O Si Si O Si O Si O O Si Si Si O O O O O Si O O O O O O O O O Si O O O Si O Si O Si O O O Si O Hf Hf Hf O O O O O O O O O O O O Hf Hf Hf O O Hf Hf Hf O Hf Hf O Hf Hf O O O O O Hf O O O Hf Hf O Hf O O O Hf O Hf O O O O O O O O Hf O O O O O O Hf Hf Hf O Hf O O O O O O O La La O O Nb O Nb O O O O La O O O O La O Nb Nb O O La Nb O O Nb O O O O La O", "tags": "111000101110100101011000000101000111100011001001010100101011011010010101222211222112211111121122212121211122111121112212211112222212212122211122111111111111111111111111111111111111", "positions_angstrom": [[9.4, 5.706, 11.127], [9.054, 4.977, 9.741], [5.535, 9.179, 10.16], [1.648, 9.165, 5.582], [3.771, 7.743, 5.204], [7.476, 1.032, 5.845], [2.733, 1.867, 11.923], [8.667, 5.42, 8.258], [8.057, 8.943, 14.162], [1.901, 0.436, 11.773], [5.551, 3.841, 10.928], [5.131, 8.196, 5.991], [6.626, 4.93, 15.508], [7.151, 5.95, 8.138], [3.136, 3.356, 7.148], [6.785, 2.711, 13.845], [9.757, 3.975, 6.236], [7.781, 2.614, 16.592], [4.71, 3.02, 7.12], [3.872, 1.816, 10.777], [1.914, 4.363, 9.307], [0.182, 9.459, 6.198], [2.316, 7.725, 5.9], [6.136, 0.165, 7.867], [9.752, 8.157, 5.861], [8.655, 4.036, 7.425], [6.038, 0.501, 6.308], [3.91, 8.49, 12.251], [9.465, 2.635, 5.431], [1.816, 4.517, 10.923], [4.958, 1.707, 6.182], [1.26, 6.576, 5.481], [10.224, 6.617, 6.046], [4.644, 8.045, 10.927], [4.476, 8.252, 17.031], [5.257, 2.411, 10.201], [5.395, 4.998, 13.192], [5.891, 5.716, 7.15], [1.317, 1.88, 8.449], [0.708, 3.971, 6.953], [6.512, 10.29, 9.48], [4.891, 5.158, 11.653], [0.189, 0.71, 8.608], [9.818, 6.382, 7.617], [7.916, 8.948, 12.543], [0.458, 9.828, 7.774], [9.933, 0.17, 5.482], [6.371, 1.218, 10.277], [9.016, 1.282, 6.199], [1.634, 3.029, 11.533], [6.062, 6.858, 5.976], [10.307, 0.834, 10.156], [9.345, 1.273, 7.819], [4.539, 5.926, 8.041], [3.466, 7.665, 9.838], [2.402, 7.455, 7.511], [9.089, 7.281, 10.836], [9.585, 5.311, 5.308], [0.289, 0.407, 11.615], [3.228, 5.137, 11.515], [4.741, 8.423, 7.562], [5.429, 6.592, 11.09], [8.746, 8.815, 11.161], [5.104, 2.772, 8.664], [10.349, 0.567, 14.386], [5.697, 9.625, 5.485], [1.774, 3.389, 8.018], [0.543, 5.481, 11.322], [5.662, 4.224, 6.55], [8.378, 5.146, 12.235], [3.788, 7.325, 8.318], [8.005, 9.627, 9.934], [4.314, 4.524, 25.236], [7.814, 9.776, 25.254], [6.063, 1.859, 24.139], [7.814, 0.744, 23.862], [2.556, 7.664, 21.944], [10.075, 0.767, 18.203], [6.065, 8.482, 25.623], [4.315, 3.271, 23.651], [7.817, 8.526, 23.668], [6.102, 4.564, 21.642], [9.252, 9.541, 20.778], [6.061, 5.671, 25.668], [6.06, 0.425, 25.675], [4.425, 7.322, 20.088], [8.032, 9.135, 17.297], [0.457, 2.617, 17.434], [4.511, 8.577, 21.587], [2.569, 6.213, 20.303], [3.919, 10.279, 20.791], [4.314, 0.743, 23.854], [6.024, 5.911, 20.06], [0.794, 3.64, 21.508], [4.313, 9.778, 25.251], [0.813, 0.745, 23.854], [0.813, 4.525, 25.241], [7.788, 3.308, 21.391], [4.316, 8.523, 23.667], [5.822, 0.828, 20.263], [7.812, 4.523, 25.239], [9.421, 4.498, 21.353], [2.564, 0.428, 25.672], [1.117, 4.863, 19.934], [1.073, 10.414, 20.865], [8.573, 5.75, 17.055], [2.565, 7.114, 24.148], [9.56, 3.232, 25.614], [6.329, 9.666, 21.264], [7.738, 1.606, 20.066], [4.281, 3.547, 21.589], [0.628, 8.582, 21.492], [9.567, 8.484, 25.624], [7.839, 8.298, 21.51], [0.957, 7.519, 19.884], [2.459, 3.225, 17.816], [7.814, 5.999, 23.856], [9.563, 1.862, 24.143], [5.997, 2.035, 22.0], [9.565, 7.115, 24.149], [2.565, 5.672, 25.669], [0.811, 2.313, 19.89], [4.485, 0.655, 15.901], [9.587, 7.34, 22.054], [2.622, 4.802, 21.894], [2.565, 3.232, 25.606], [0.809, 3.272, 23.657], [9.565, 0.427, 25.676], [2.564, 1.861, 24.137], [7.813, 3.272, 23.654], [2.539, 2.212, 21.976], [9.563, 5.672, 25.669], [0.815, 5.996, 23.855], [9.583, 2.04, 21.948], [0.814, 8.522, 23.667], [9.729, 0.897, 20.158], [0.814, 9.779, 25.25], [6.064, 7.114, 24.147], [6.062, 3.23, 25.608], [2.537, 1.139, 20.169], [6.082, 7.241, 22.049], [0.804, 9.764, 14.391], [4.315, 5.997, 23.85], [2.564, 8.484, 25.621], [5.387, 3.278, 17.356], [0.69, 7.002, 16.706], [6.613, 9.146, 14.841], [10.268, 9.261, 16.785], [6.712, 7.335, 16.461], [2.873, 6.151, 18.251], [9.481, 3.65, 18.189], [10.269, 5.655, 15.45], [2.189, 9.075, 16.908], [2.737, 7.243, 16.601], [2.629, 0.638, 18.253], [4.328, 2.224, 20.018], [10.271, 9.349, 11.606], [5.461, 10.562, 18.38], [9.669, 5.832, 19.286], [2.97, 7.264, 14.826], [0.607, 6.223, 13.981], [5.89, 5.697, 18.039], [8.79, 7.673, 14.858], [1.84, 8.088, 13.017], [3.713, 5.137, 16.167], [3.879, 10.137, 17.267], [7.438, 4.165, 17.437], [9.013, 4.426, 14.663], [7.386, 4.3, 19.485], [4.563, 3.243, 14.831], [7.376, 4.402, 13.783], [0.7, 4.234, 16.125], [3.304, 2.151, 13.37], [3.913, 4.375, 17.861], [0.159, 1.479, 15.674], [4.179, 4.775, 19.883], [7.656, 7.115, 19.924], [8.85, 10.352, 14.702], [6.977, 0.484, 16.4], [10.18, 1.21, 12.888]]}, "run_times": ["melt and quench of 2 cells with the learned potential PET-MAD, 64 runs (180 atoms): 2,250 to 5,180 s each on 4 vCPUs (AMD EPYC, Intel Xeon).", "r²SCAN relaxation, 128 runs (180 atoms): 137 to 967 s each on 16 vCPUs (AMD EPYC, Intel Xeon).", "HSE06 single point, 4 runs (180 atoms): 591 to 1,078 s each on 16 vCPUs (AMD EPYC, Intel Xeon)."]}